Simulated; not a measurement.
{"formula": "LaNbO3(TeO3)", "space_group": "P-1", "property": "refractive index and optical absorption", "method": {"name": "r²SCAN by independent particles, moved to HSE06's gap, without excitons, local fields, phonons or spin–orbit coupling", "program": "dft", "known_error": "In our tests on 54 crystals with direct gaps over 1.2 eV, it missed the refractive index measured below the gap by 3% on average, while Abbe numbers were about a quarter too high, and absorption near the edge was often only half the measured."}, "notes": ["If p, d or f levels of Te form a band edge, spin–orbit coupling mixes them, which can brighten a weak or forbidden transition, though not one that parity forbids. r²SCAN misplaces the f levels of La, so the transitions from or to them are unreliable.", "The onsets share the error of HSE06's gap. In our tests on 35 oxides of early transition metals to which it gave over 4 eV, HSE06's gap was always wider than the measured one, mostly an edge of absorption, by 1.0 eV on average.", "Coordinates of k are in the reciprocal axes of the conventional cell.", "The remaining notes are on the crystal's structure and ground state.", "In a wide-gap oxide of Ti, V, Nb, Ta, Mo or W, the gap in r²SCAN is typically 0 to 15% below the measured edge of absorption, by our tests."], "values": {"refractive_index_at_long_wavelengths": 2.09, "electronic_permittivity": 4.36, "refractive_index_at_589_nm": 2.14, "refractive_index_at_589_nm_by_polarisation": {"nearly perpendicular to the ab plane": 2.11, "at 11° from a": 2.13, "at 12° from b": 2.18}, "birefringence_at_long_wavelengths": 0.068, "birefringence_at_589_nm": 0.077, "abbe_number": 30, "onset_of_direct_absorption_at_1_per_μm_eV": 4.92, "onset_above_band_gap_eV": 0.08, "onset_of_direct_absorption_at_10_per_μm_eV": 5.32, "direct_absorption_at_589_nm_per_μm": 0, "efficiency_of_an_ideal_solar_cell_0.5_μm_thick_by_direct_absorption_percent": 0.0}, "structure": {"cell": {"a": 6.809, "b": 7.438, "c": 10.794, "alpha": 79.73, "beta": 77, "gamma": 89.73}, "sites": [["La", "2i", 0.1712, 0.2157, 0.1546], ["La", "2i", 0.2609, 0.36, 0.4949], ["Nb", "2i", 0.315, 0.0443, 0.8027], ["Nb", "2i", 0.3263, 0.5399, 0.8002], ["Te", "2i", 0.1696, 0.7011, 0.2003], ["Te", "2i", 0.236, 0.87, 0.4977], ["O", "2i", 0.0004, 0.1011, 0.7875], ["O", "2i", 0.0072, 0.4803, 0.8197], ["O", "2i", 0.0319, 0.1786, 0.4043], ["O", "2i", 0.1056, 0.6268, 0.3836], ["O", "2i", 0.2132, 0.7848, 0.8179], ["O", "2i", 0.2494, 0.0662, 0.969], ["O", "2i", 0.318, 0.4457, 0.9642], ["O", "2i", 0.3185, 0.0418, 0.5895], ["O", "2i", 0.3485, 0.6509, 0.5731], ["O", "2i", 0.3564, 0.3148, 0.7193], ["O", "2i", 0.3956, 0.3897, 0.2583], ["O", "2i", 0.4155, 1.002, 0.2194]], "relaxed_in": "r²SCAN", "starting_structure": "a measured one from the Crystallography Open Database"}, "ground_state": {"method": "r²SCAN", "program": "dft", "energy_above_hull_meV_per_atom": 0, "magnetic_order": "none"}, "notes_on_the_results": {"notes": ["Every transition is moved up by 0.96 eV, which makes the least direct gap 4.89 eV, as in HSE06. The band gap in HSE06 is 4.84 eV, and without phonons nothing is absorbed between the two.", "The transition across r²SCAN's least direct gap, at a point near k = (0.29, 0.04, −0.17), is weak: its Kane energy 2|p|²/m is 0.01 eV, as a mean over polarisations. The first transition at that point whose mean Kane energy is 1 eV or more lies 1.19 eV higher.", "The polarisations' onsets lie close together: their spread, from where one reaches 1 per μm to where all do, is 0.04 eV.", "Up to 12 eV, the mean ε₂, smoothed, has a peak of 6.6 at 6.9 eV."]}, "run_times": {"this_property": ["HSE06 single point with band energies (36 atoms, 12 k-points, bands at 6 k-points): 12 min on 16 vCPUs (Intel Xeon).", "r²SCAN single point with independent-particle optics, 2 runs (36 atoms, 36 k-points): 36 s (1 k-point for the optics, 131 empty bands) and 19 min (179 empty bands) on 16 vCPUs.", "Together these used 8.4 vCPU-hours."]}}